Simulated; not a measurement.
{"formula": "Sc4SbAs2Se", "space_group": "P2/m", "property": "relaxed structure and formation energy", "method": {"name": "r²SCAN", "program": "dft", "known_error": "On compounds other than oxides and halides in our tests, it missed measured formation enthalpies by 0.06 eV per atom and volumes by 1.6% on average. Its competing phases and elements may have used any of our builds. Put on one zero, their energies agreed within 0.13 meV per atom in nine of ten, but about one magnetic run in fifty ended in another state."}, "notes": ["A learned potential took the relaxation's first steps, and DFT finished it. No distortion of lower symmetry was looked for, except any that an order of spins or orbitals brings, so the crystal may be unstable against one.", "The values with spin–orbit coupling rest on a further run, with no atom moved. All the others leave it out.", "The hull is built from a list of measured and predicted phases of these elements, in the same method. Most of those were relaxed by a learned potential and then loosely by DFT, which in a few left the potential's cell as it was.", "In our tests the cohesive energies of 22 transition metals missed by 0.4 eV per atom on average, and a compound carries its elements' errors in proportion.", "The states at the Fermi level are averaged over about 0.1 eV.", "A label such as Sc1 counts that element's sites, in the structure's order.", "Our list of phases has no other structure of this formula, so none was compared."], "structure": {"cell": {"a": 6.829, "b": 3.932, "c": 6.855, "beta": 109.33}, "sites": [["Sc", "2m", 0.2477, 0, 0.7341], ["Sc", "2n", 0.2599, 0.5, 0.2677], ["Sb", "1a", 0, 0, 0], ["As", "1f", 0, 0.5, 0.5], ["As", "1g", 0.5, 0, 0.5], ["Se", "1e", 0.5, 0.5, 0]], "relaxed_in": "r²SCAN", "before_relaxation": {"source": "a calculated one from the Alexandria database", "space_group": "P2/m", "cell": {"a": 6.841, "b": 3.942, "c": 6.86, "beta": 109.25}, "sites": [["Sc", "2m", 0.2484, 0, 0.7344], ["Sc", "2n", 0.2609, 0.5, 0.2678], ["Sb", "1a", 0, 0, 0], ["As", "1f", 0, 0.5, 0.5], ["As", "1g", 0.5, 0, 0.5], ["Se", "1e", 0.5, 0.5, 0]]}}, "values": {"formation_energy_eV_per_atom": -1.551, "energy_above_hull_meV_per_atom": 22, "cohesive_energy_eV_per_atom": 4.92, "band_gap_eV": 0.0, "states_at_fermi_level_per_eV_per_atom": 0.27, "unenhanced_sommerfeld_coefficient_mJ_per_K2_per_mol_of_atoms": 0.64, "density_g_per_cm3": 5.07, "volume_Å3_per_atom": 21.71, "magnetic_order": "none", "formation_energy_with_spin_orbit_eV_per_atom": -1.552, "band_gap_with_spin_orbit_eV": 0.0, "states_at_fermi_level_with_spin_orbit_per_eV_per_atom": 0.27, "dimensions_of_bonding": 3, "is_polar": false, "nearest_neighbours_Å": {"Sc–As": 2.71, "Sc–Se": 2.84, "Sc–Sb": 2.87}, "neighbours": {"Sc1": "3 As (1 at 2.72 and 2 at 2.74 Å), 2 Se at 2.84 Å and 1 Sb at 2.87 Å", "Sc2": "3 As (2 at 2.71 and 1 at 2.75 Å), 1 Se at 2.84 Å and 2 Sb at 2.87 Å [ScAs₃Se, with angles of 91, 92, 93 and 176°]", "Sb": "6 Sc at 2.87 Å [octahedron, angles 87 to 93°]", "As1": "6 Sc (4 at 2.74 and 2 at 2.75 Å)", "As2": "6 Sc (4 at 2.71 and 2 at 2.72 Å)", "Se": "6 Sc at 2.84 Å"}, "shortest_distances_of_other_pairs_Å": {"Sc–Sc": 3.74, "Sb–Sb": 3.93}, "lowest_mixture_of_other_formulas": [{"formula": "Sc3As2Se", "space_group": "Immm", "share_of_atoms": 0.75, "formation_energy_eV_per_atom": -1.724, "structure_is_from": "OQMD"}, {"formula": "ScSb", "space_group": "Fm-3m", "share_of_atoms": 0.25, "formation_energy_eV_per_atom": -1.121, "structure_is_from": "the Materials Project"}], "energy_above_that_mixture_meV_per_atom": 22}, "notes_on_the_results": {"notes": ["Through its 3 As and 2 Se, Sc1 shares edges with 8 Sc, and corners with 9 Sc (Sc–As/Se–Sc 93 to 180°). Through its 3 As and 1 Se, Sc2 shares edges with 5 Sc, and corners with 10 Sc (Sc–As/Se–Sc 93 to 180°). That count leaves out Sb.", "The formation energy is relative to hcp Sc (ferromagnetic in r²SCAN, unlike the real metal; the moments lower that metal by about 40 meV per Sc atom), rhombohedral Sb, black As (not its usual form) and trigonal Se.", "No lower state came from starting with parallel spins."]}, "run_times": {"relaxation_and_ground_state": ["The learned potential PET-MAD, first guess at the structure, which DFT may not use (8 atoms): 14 s on 4 vCPUs (AMD EPYC).", "r²SCAN single point, 2 runs (8 atoms): 10 s (54 k-points, spin-polarised) and 12 s (225 k-points, light settings) on 4 vCPUs (AMD EPYC).", "r²SCAN single point, 3 runs (8 atoms): from 8 s (225 k-points, spin-polarised, light settings) to 10 s (540 k-points) on 16 vCPUs (AMD EPYC), summing to 27 s.", "r²SCAN relaxation, 2 runs (8 atoms, 4 steps): 13 s (240 k-points) and 17 s (540 k-points) on 16 vCPUs (AMD EPYC).", "r²SCAN single point with band energies (8 atoms, 250 k-points, bands at 366 k-points): 15 s on 16 vCPUs (AMD EPYC).", "r²SCAN single point with density of states (8 atoms, 120 k-points, 960-point k-mesh for the density of states): 12 s on 16 vCPUs (AMD EPYC).", "r²SCAN+SOC single point with density of states (8 atoms, 120 k-points, 960-point k-mesh for the density of states): 30 s on 16 vCPUs (AMD EPYC).", "Together these used 33 vCPU-minutes."]}}